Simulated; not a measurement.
{"formula": "CoNi4Ir2", "space_group": "C2/m", "property": "orbital make-up of the electronic states", "method": {"name": "r²SCAN, with Löwdin's projections of the states", "program": "our DFT code", "known_error": "In our tests on 61 crystals, our DFT code and VASP agreed within 0.05 eV on a centre and 1 point on a share nine times in ten, but another choice of orbitals often changes a share by 10 to 60% of itself, and typically moves a centre by 0.1 eV, or by 0.3 for an early metal's d and 0.7 for a metal's p."}, "notes": ["Our DFT code projects the states on free atoms' orbitals, made orthogonal by Löwdin's method, and our own script averages over energy, so counts and shares are approximate.", "A shell's centre is the mean energy of the middle 80% of its filled states, over all its element's atoms, and its marks are the means around their 10% and 90% points. Its count includes its share of the bonds, so a formally empty shell has one too.", "Energies are from the Fermi level, and states are counted down to −12 eV. A shell may have gaps between its marks, so its centre is a mean and needn't be a level. Weight in a distant band can pull a mark far out, and the centre too.", "Densities of states are of both spins, and are converged to about 5%, except beside narrow peaks and in dips. Those at the Fermi level are averaged over about 0.1 eV, so beside a steep edge they take in its tail.", "The rest of the states lies in shells that aren't named, such as most elements' outer s, or in no orbital, as between the atoms. Most metals' empty p shells aren't projected on, so their neighbours' counts and shares take in part of that weight.", "These states are calculated without spin–orbit coupling, which would split Ir 5d.", "The remaining notes are on the crystal's structure and ground state.", "r²SCAN puts the magnetic metals Cr, Fe and Co too low in energy beside many of their compounds, so one that has been made can seem unstable, most of all where that element is among its competing phases.", "r²SCAN can give a metal moments that are too large, or that the real one lacks, and can choose the wrong order."], "values": {"filled_shells": {"Co 3d": {"electrons_per_atom": 7.6, "centre_eV": -2.97, "lower_mark_eV": -5.4, "upper_mark_eV": -0.7}, "Ni 3d": {"electrons_per_atom": 8.8, "centre_eV": -2.24, "lower_mark_eV": -4.4, "upper_mark_eV": -0.7}, "Ir 5d": {"electrons_per_atom": 8.0, "centre_eV": -3.6, "lower_mark_eV": -5.9, "upper_mark_eV": -0.7}}, "states_at_the_fermi_level_per_eV_per_atom": 0.87, "mean_states_per_eV_per_atom_in_ranges_from_the_fermi_level": {"−1.5 to 0 eV": 1.57, "−0.3 to 0 eV": 1.08, "0 to 0.3 eV": 0.83, "0 to 1.5 eV": 0.83}, "shares_at_the_fermi_level_percent": {"Ni 3d": 56, "Ir 5d": 26, "Co 3d": 11, "the rest": 7}, "states_at_the_fermi_level_per_eV_per_atom_of_its_element": {"Co 3d": 0.68, "Ni 3d": 0.86, "Ir 5d": 0.78}}, "structure": {"cell": {"a": 8.005, "b": 3.657, "c": 5.73, "beta": 98.87}, "sites": [["Co", "2a", 0, 0, 0], ["Ni", "4i", 0.141, 0, 0.43], ["Ni", "4i", 0.4306, 0, 0.2927], ["Ir", "4i", 0.2858, 0, 0.8476]], "relaxed_in": "r²SCAN", "starting_structure": "a calculated one from the Alexandria database"}, "ground_state": {"method": "r²SCAN", "program": "our DFT code", "energy_above_hull_meV_per_atom": 33, "magnetic_order": "ferromagnetic"}, "notes_on_the_results": {"notes": ["Within 1.5 eV of the Fermi level the density of states, per eV and atom and averaged over about 0.1 eV, is highest (2.28) at the lower end of that range. Within 1.5 eV of the Fermi level it is lowest (0.37) at the upper end of that range."]}, "run_times": {"this_property": ["Our DFT code, r²SCAN single point with density of states (7 atoms, 847 k-points, 4,800-point k-mesh for the density of states, spin-polarised): 1.8 min on 16 vCPUs (AMD EPYC)."]}}